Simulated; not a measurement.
{"formula": "Cu2ZrTe2Se", "space_group": "C2/m", "property": "Seebeck coefficient against doping and temperature", "of": {"carriers": "holes"}, "method": {"name": "Boltzmann equation at a constant relaxation time, on HSE06's bands with spin–orbit coupling, as our own script fitted them to its levels and r²SCAN's", "program": "The DFT code and BoltzTraP2 26.3.1", "known_error": "In our tests on 16 doped crystals with gaps under 1 eV in r²SCAN, it missed 66 measured coefficients by 20 μV/K in the median, and nine in ten by under 70. Our checks add no k-points between the lines that a note describes, so a value can occasionally be off by several times what they show, above all where many bands cross near an edge, as in a supercell."}, "notes": ["The undoped values hang on the gap, and the coefficient above all on the assumption that electrons and holes have the same relaxation time. At 300 K they hold only for a perfect crystal, since a real one's defects can outnumber so few carriers.", "Each mass is that of one parabolic band with as many holes and the same conductivity or Seebeck coefficient. Those are of the holes alone, and count the undoped crystal's own among them.", "The values without an axis are for grains of all orientations side by side. In so low a symmetry the axes are the conductivity's principal ones, which are found anew at each doping and temperature.", "While one sign of carrier conducts, the coefficient depends on how the relaxation time changes with energy, and not on its length. The second set of values has scattering in proportion to the density of states, which in doped crystals missed measurements by more, nearly always falling short, and sometimes had the wrong sign.", "Doping only moves the Fermi level in the static crystal's bands, which is crude at 10²¹ per cm³. Phonon drag and polarons are left out, and whether the crystal can be so doped or so heated isn't calculated.", "The remaining notes are on the crystal's structure and ground state.", "r²SCAN puts Cu's and Ag's filled d levels too high, so such a compound's gap is typically 0.6 to 1.1 eV too narrow, and can close."], "caution": "Some of these results are doubtful; see the notes after them.", "structure": {"cell": {"a": 20.004, "b": 4.04, "c": 7.271, "beta": 98.58}, "sites": [["Cu", "4i", 0.0454, 0, 0.1577], ["Cu", "4i", 0.2866, 0, 0.5765], ["Zr", "4i", 0.3583, 0, 0.9504], ["Te", "4i", 0.2496, 0, 0.2191], ["Te", "4i", 0.4184, 0, 0.6298], ["Se", "4i", 0.0812, 0, 0.8535]], "relaxed_in": "r²SCAN", "starting_structure": "a calculated one, made by putting other elements into a structure from the Materials Project or the Crystallography Open Database and relaxing it with the learned potential PET-OMat"}, "values": {"net_doping_per_cm3": [1e+18, 1e+19, 1e+20, 1e+21], "seebeck_coefficient_microvolt_per_K": {"300 K": [389, 201, 70, 27], "600 K": [473, 296, 131, 52], "900 K": [195, 334, 181, 76]}, "seebeck_coefficient_with_scattering_by_density_of_states_microvolt_per_K": {"300 K": [335, 148, 25, -8], "600 K": [417, 229, 68, -10], "900 K": [297, 274, 107, 0]}, "seebeck_coefficient_by_axis_microvolt_per_K": {"best conducting": {"300 K": [389, 200, 68, 29], "600 K": [469, 292, 126, 57], "900 K": [175, 328, 176, 84]}, "second": {"300 K": [390, 202, 76, 21], "600 K": [490, 303, 140, 39], "900 K": [368, 357, 188, 58]}, "third": {"300 K": [391, 203, 67, 29], "600 K": [456, 300, 138, 53], "900 K": [23, 322, 196, 75]}}, "conductivity_over_relaxation_time_1e18_per_ohm_m_s": {"300 K": [0.078, 0.76, 6.0, 34], "600 K": [0.068, 0.65, 5.5, 33], "900 K": [0.19, 0.59, 5.0, 32]}, "conductivity_over_relaxation_time_by_axis_1e18_per_ohm_m_s": {"best conducting": {"300 K": [0.16, 1.5, 12, 60], "600 K": [0.14, 1.3, 11, 59], "900 K": [0.39, 1.1, 9.5, 58]}, "second": {"300 K": [0.055, 0.53, 4.4, 29], "600 K": [0.049, 0.47, 4.2, 27], "900 K": [0.12, 0.44, 3.9, 25]}, "third": {"300 K": [0.022, 0.22, 1.7, 13], "600 K": [0.02, 0.19, 1.6, 12], "900 K": [0.076, 0.18, 1.5, 12]}}, "undoped_seebeck_coefficient_microvolt_per_K": {"300 K": 376, "600 K": 160, "900 K": 104}, "undoped_seebeck_coefficient_with_scattering_by_density_of_states_microvolt_per_K": {"300 K": 848, "600 K": 408, "900 K": 264}, "undoped_seebeck_coefficient_by_axis_microvolt_per_K": {"best conducting": {"300 K": 362, "600 K": 145, "900 K": 80}, "second": {"300 K": 812, "600 K": 441, "900 K": 324}, "third": {"300 K": -138, "600 K": -131, "900 K": -83}}, "undoped_conductivity_over_relaxation_time_1e18_per_ohm_m_s": {"300 K": 1.8e-05, "600 K": 0.015, "900 K": 0.18}, "undoped_conductivity_over_relaxation_time_by_axis_1e18_per_ohm_m_s": {"best conducting": {"300 K": 3.6e-05, "600 K": 0.03, "900 K": 0.36}, "second": {"300 K": 9.8e-06, "600 K": 0.0084, "900 K": 0.1}, "third": {"300 K": 7.4e-06, "600 K": 0.0064, "900 K": 0.076}}, "undoped_carriers_of_each_sign_per_cm3": {"300 K": 150000000000000.0, "600 K": 1.5e+17, "900 K": 2e+18}, "fermi_level_below_the_valence_band_top_eV": {"300 K": [-0.05, 0.02, 0.15, 0.48], "600 K": [-0.16, -0.04, 0.12, 0.46], "900 K": [-0.23, -0.12, 0.09, 0.44]}, "conductivity_mass_in_electron_masses": {"300 K": [0.36, 0.37, 0.47, 0.83], "600 K": [0.43, 0.44, 0.51, 0.85], "900 K": [0.5, 0.51, 0.57, 0.89]}, "seebeck_mass_in_electron_masses": {"300 K": [0.44, 0.45, 0.52, 0.89], "600 K": [0.49, 0.49, 0.54, 0.87], "900 K": [0.54, 0.55, 0.59, 0.88]}, "highest_power_factor_over_relaxation_time_1e10_W_per_m_K2_s": {"300 K": 3.4, "600 K": 9.4, "900 K": 18}, "doping_at_that_power_factor_per_cm3": {"300 K": 3e+19, "600 K": 1e+20, "900 K": 1e+21}, "seebeck_coefficient_at_that_power_factor_microvolt_per_K": {"300 K": 137, "600 K": 133, "900 K": 76}, "with_a_coefficient_of_at_least_100_microvolt_per_K": {"highest_power_factor_over_relaxation_time_1e10_W_per_m_K2_s": {"900 K": 18}, "doping_at_that_power_factor_per_cm3": {"900 K": 4e+20}, "seebeck_coefficient_at_that_power_factor_microvolt_per_K": {"900 K": 101}}, "gap_of_these_bands_eV": 0.6}, "ground_state": {"method": "r²SCAN", "program": "dft", "energy_above_hull_meV_per_atom": 0, "magnetic_order": "none"}, "notes_on_the_results": {"notes": ["The bands are r²SCAN's, corrected by a fit to HSE06's own levels at 36 k-points. Near the edges the fit misses a point that is left out of it by about 6 meV, on average.", "The bands have a gap of 0.60 eV, against a gap of 0.24 eV in r²SCAN with spin–orbit coupling. HSE06 was made self-consistent on a thin k-mesh, which can widen a narrow gap by about 0.05 eV.", "Within 0.3 eV of their top, the valence bands have maxima at Γ (one valley).", "The sums count the calculated bands' states within 1.2 eV of the band edges, with BoltzTraP2's limit on the Fermi function's argument (fd._FD_XMAX) set to 60. For the second set, our script finds the mean squared velocity at each energy in bins of 0.005 meV, on up to eight randomly shifted k-meshes.", "BoltzTraP2 interpolated the bands from 459 k-points that symmetry leaves distinct, and misses further points near the edges by about 1 meV. The crystal's lattice planes lie up to 9.9 Å apart, so each k-point near a band edge was put on a line of 12 across the zone, at right angles to those planes. As a check, the sums were repeated with lines of half as many, and with a Fourier series that is smoother from one line to the next, each time with other random shifts. That changes the given tables of Seebeck coefficients and conductivities by 2% or less, with a coefficient's size taken as at least 86 μV/K and at most 500.", "The undoped crystal's own electrons and holes change the coefficient by 10 μV/K or more up to 10¹⁸ per cm³ at 600 K and up to 10¹⁹ at 900 K, and the second set's often at heavier doping and lower temperature too. Those values hang on the gap, and on giving electrons and holes the same relaxation time.", "The highest power factor is sought among the dopings of 10¹⁷ to 10²¹ per cm³ that give the coefficient the carriers' own sign, and leave the Fermi level within 0.5 eV of the gap. At 900 K it is still rising at one of those limits. At 900 K its coefficient is under 100 μV/K in size, so the carriers' own conduction of heat would leave a poor thermoelectric."]}, "run_times": {"this_property": ["r²SCAN+SOC single point with band energies, 7 runs (12 atoms, 80 k-points): from 29 s (bands at 6 k-points) to 1.7 min (bands at 57 k-points) on 16 vCPUs (Intel Xeon), summing to 7.1 min.", "Gaussian-process model of a hybrid's correction to the bands, 3 runs: 1 to 2 s each on 4 vCPUs (Intel Xeon), summing to 4 s.", "HSE06+SOC single point with band energies, 4 runs (12 atoms, 15 k-points, light settings): from 82 s to 1.9 min (both of those: bands at 6 k-points) on 32 vCPUs (Intel Xeon), summing to 6.5 min.", "r²SCAN+SOC single point with band energies, 3 runs (12 atoms, 80 k-points, bands at 65 k-points): 2.1 min each on 16 vCPUs (Intel Xeon), summing to 6.3 min.", "BoltzTraP2, band interpolation and Boltzmann transport, 3 runs (12 atoms, 10 bands): from 7 s (351 irreducible k-points) to 11 s (459 irreducible k-points) on 4 vCPUs (AMD EPYC), summing to 26 s.", "BoltzTraP2, band interpolation and search for valleys (12 atoms, 10 bands, 270 irreducible k-points): 3 s on 4 vCPUs (AMD EPYC).", "Together these used 7.1 vCPU-hours."]}}